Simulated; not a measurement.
{"formula": "SrRh(PO4)2", "space_group": "C2/m", "property": "electric field gradients and quadrupole couplings", "method": {"name": "r²SCAN", "program": "dft", "known_error": "In our tests on 74 crystals, none a known magnet or with a U, 83 quadrupole couplings lay typically 10% from the measured ones, but small ones can be far off, and in four salts with nearly degenerate d orbitals Fe's Mössbauer splittings were mostly 1.6 to 3 times too large."}, "notes": ["The gradients are for atoms at rest. Vzz is the tensor's principal value of largest size. A coupling is the size of eQVzz/h, for the isotope's tabulated quadrupole moment Q (Stone, IAEA, INDC(NDS)-0833, 2021). A site's number counts its element's sites in the structure's order.", "The gradients are those of the magnetic state, whose order, uneven filling of the orbitals or slight distortion can give a site a gradient or an asymmetry that the structure's symmetry forbids. Where it makes a site's atoms differ, the largest is given. An NQR line leaves out the hyperfine field of that order, which would split it.", "The remaining notes are on the crystal's structure and ground state.", "r²SCAN can choose the wrong magnetic order, or give one to a crystal that really has none."], "caution": "The crystal's structure or ground state is in some doubt; see the notes after the results.", "values": {"sites": {"Sr": {"Vzz_1e21_V_per_m2": -9.29, "asymmetry": 0.22, "isotope": "87Sr", "quadrupole_coupling_size_MHz": 68.5, "highest_NQR_line_MHz": 11.4}, "Rh": {"Vzz_1e21_V_per_m2": -15.0, "asymmetry": 0.62}, "P": {"Vzz_1e21_V_per_m2": -2.74, "asymmetry": 0.43}, "O1": {"Vzz_1e21_V_per_m2": 10.4, "asymmetry": 0.04, "Vzz_axis": "at 21° to its shortest bond (to P)", "isotope": "17O", "quadrupole_coupling_size_MHz": 6.46, "highest_NQR_line_MHz": 1.94}, "O2": {"Vzz_1e21_V_per_m2": 7.76, "asymmetry": 0.2, "Vzz_axis": "towards a neighbouring P", "isotope": "17O", "quadrupole_coupling_size_MHz": 4.8, "highest_NQR_line_MHz": 1.43}, "O3": {"Vzz_1e21_V_per_m2": 11.2, "asymmetry": 0.63, "Vzz_axis": "at 24° to its shortest bond (to P)", "isotope": "17O", "quadrupole_coupling_size_MHz": 6.93, "highest_NQR_line_MHz": 1.95}}}, "structure": {"cell": {"a": 7.87, "b": 5.214, "c": 7.436, "beta": 94.79}, "sites": [["Sr", "2a", 0, 0, 0], ["Rh", "2c", 0, 0, 0.5], ["P", "4i", 0.3722, 0, 0.712], ["O", "4i", 0.2444, 0, 0.5418], ["O", "4i", 0.3039, 0, 0.8953], ["O", "8j", 0.0162, 0.2555, 0.3007]], "relaxed_in": "r²SCAN", "starting_structure": "a calculated one from the Alexandria database"}, "ground_state": {"method": "r²SCAN", "program": "dft", "energy_above_hull_meV_per_atom": 28, "magnetic_order": "antiferromagnetic"}, "notes_on_the_results": {"notes": ["By Löwdin's projections, O1's p orbital along the axis of Vzz holds 1.50 electrons, and the two across it 1.74 each on average; O2's p orbital along the axis of Vzz holds 1.56 electrons, and the two across it 1.75 each on average; O3's p orbital along the axis of Vzz holds 1.50 electrons, and the two across it 1.77 each on average. These counts move charge from anions to cations, so they compare only between sites with like neighbours, and to about 0.03 electron. In our tests such counts followed large changes of a gradient, but not always those of about 10%.", "The remaining notes are on the crystal's structure and ground state.", "Without a U, the gap in r²SCAN of a compound with moments on an open d shell can be several times too narrow.", "The ground state leaves out spin–orbit coupling, which is strong on Rh, and can change or remove the moments, and with them the order and any gap."]}, "run_times": {"this_property": ["r²SCAN single point with electric field gradients (24 atoms, 128 k-points, spin-polarised): 17 s on 16 vCPUs (AMD EPYC).", "r²SCAN single point (24 atoms, 128 k-points, spin-polarised): 32 s on 16 vCPUs (AMD EPYC).", "Together these used 13 vCPU-minutes."]}}